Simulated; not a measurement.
{"formula": "RbAuGeS3", "space_group": "C2/m", "property": "refractive index and optical absorption", "method": {"name": "r²SCAN+rVV10 by independent particles, moved to HSE06's gap, without excitons, local fields, phonons or spin–orbit coupling", "program": "dft", "known_error": "In our tests on 54 crystals with direct gaps over 1.2 eV, it missed the refractive index measured below the gap by 3% on average, while Abbe numbers were about a quarter too high, and absorption near the edge was often only half the measured."}, "notes": ["If p, d or f levels of Au form a band edge, spin–orbit coupling mixes them, which can brighten a weak or forbidden transition, though not one that parity forbids, and can shrink the spread between polarisations.", "The onsets share the error of HSE06's gap. In our tests on 150 semiconductors to which it gave 1 to 4 eV, HSE06 missed the measured gap by 0.3 eV on average, and was up to about 1 eV too narrow in ionic ones.", "The remaining notes are on the crystal's structure and ground state.", "The gap in r²SCAN+rVV10 is typically 20 to 30% too narrow, by our tests."], "structure": {"cell": {"a": 12.872, "b": 7.139, "c": 7.715, "beta": 111.9}, "sites": [["Rb", "4i", 0.1542, 0, 0.7361], ["Au", "4g", 0, 0.2306, 0], ["Ge", "4i", 0.429, 0, 0.6163], ["S", "4i", 0.3832, 0, 0.3019], ["S", "8j", 0.127, 0.2353, 0.3029]], "relaxed_in": "r²SCAN+rVV10", "starting_structure": "a calculated one from the Alexandria database"}, "values": {"refractive_index_at_long_wavelengths": 2.2, "electronic_permittivity": 4.84, "refractive_index_at_589_nm": 2.31, "refractive_index_at_589_nm_by_polarisation": {"at 3° from a": 2.15, "along b": 2.38, "nearly perpendicular to the ab plane": 2.4}, "birefringence_at_long_wavelengths": 0.222, "birefringence_at_589_nm": 0.254, "abbe_number": null, "onset_of_direct_absorption_at_1_per_μm_eV": 2.85, "onset_above_band_gap_eV": 0.38, "onset_of_direct_absorption_at_10_per_μm_eV": 3.64, "direct_absorption_at_589_nm_per_μm": 0, "efficiency_of_an_ideal_solar_cell_0.5_μm_thick_by_direct_absorption_percent": 5.4}, "ground_state": {"method": "r²SCAN+rVV10", "program": "dft", "energy_above_hull_meV_per_atom": 7, "magnetic_order": "none"}, "notes_on_the_results": {"notes": ["Every transition is moved up by 0.76 eV, which makes the least direct gap 2.68 eV, as in HSE06. The band gap in HSE06 is 2.47 eV, and without phonons nothing is absorbed between the two.", "The transition across r²SCAN+rVV10's least direct gap, at Γ, is forbidden or nearly so: its Kane energy 2|p|²/m is under 0.01 eV. The first transition at that point whose mean Kane energy is 1 eV or more lies 1.55 eV higher.", "Some polarisation reaches 1 per μm at 2.77 eV, and at 3.48 eV all of them do, a spread of 0.71 eV. The first polarisation lies along b and the last at 48° from a, 90° apart.", "Up to 10 eV, the mean ε₂, smoothed by 0.1 eV, has peaks of 6.6 at 7.1 eV and 6.9 at 8.1 eV.", "The mean index rises by 0.1053 from 656 to 486 nm, for an Abbe number of 12.5, which doesn't count, since the crystal absorbs at or near those wavelengths.", "Sunlight (AM1.5G) offers 6.5 mA/cm² above the band gap of 2.47 eV, of which a film 500 nm thick on a mirror, with no reflection at its front, absorbs 2.7 by direct transitions. With only the radiative loss of a perfect absorber with that gap, a film's efficiency would be 5.4%.", "Spin–orbit coupling, which is left out, narrows the band gap by 0.06 eV, but hardly changes the least direct one."]}, "run_times": {"this_property": ["HSE06 single point with band energies (12 atoms, 30 k-points, bands at 4 k-points): 20 s on 16 vCPUs (Intel Xeon).", "r²SCAN+rVV10 single point with independent-particle optics (12 atoms, 48 k-points, 119 bands, k·p interpolation between the k-points): 2.2 min on 4 vCPUs (Intel Xeon).", "r²SCAN+rVV10 single point with independent-particle optics (12 atoms, 48 k-points, 1 k-point for the optics, 23 empty bands): 42 s on 4 vCPUs (Intel Xeon).", "Together these used 17 vCPU-minutes."]}}